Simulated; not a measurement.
{"material": "amorphous ZnSnO₃", "defect": "Mn in place of Sn", "method": "These results are calculated by density functional theory, in the hybrid HSE06 unless a key names another functional. The film is modelled by 6 periodic cells, with no surface, which were chosen from 8 for a low energy and a wide gap. First the learned potential PET-MAD-S 1.6 quenched them from the melt at about 60 K/ps, with springs to keep hot anions from pairing. r²SCAN then aged each by keeping whichever of over 100 local disturbances lowered it, and r²SCAN+rVV10 relaxed it to zero stress. Plain r²SCAN then relaxed its atoms once more. Each site is a random Sn atom of a cell. The film only relaxes about the defect, and isn't melted or annealed with it, so an impurity that was there during growth may be bonded otherwise. Our plane-wave PAW DFT code relaxed each charge at fixed volume and spin, first in r²SCAN (500 eV) from distorted starts and from the neighbouring charges' structures, and then in HSE06 (450 eV) from the best of those, at the k-point (¼, ¼, ¼), with Γ too for the band edges. Spin–orbit coupling and zero-point motion are left out. Charged cells have Kumagai and Oba's correction, and vertical levels that of Gake et al., both in our own code, with the film's dielectric constants from perturbation theory in r²SCAN, at Γ in one to three of its cells.", "known_error": "In our tests, mostly on vacancies, H and main-group guests in oxides and nitrides, a site's thermodynamic level in HSE06 moved by 0.05 eV in VASP at the same structures (root mean square), by 0.2 in a cell four times as large, and by 0.2 with 60% more starts, which moved a mean of six sites by 0.1. Most hardly moved, and a few by 1 eV or more. Those starts moved HSE06's vertical levels by 0.4 eV, and formation energies in both HSE06 and r²SCAN by 0.2, apart from two sites in Si₃N₄. Where we compared them, HSE06's gaps of such cells lay from about 1.5 eV under measured ones (SiO₂ and AlN) to about 1 over (Nb₂O₅), so whether a level near an edge is in a real film's gap isn't settled.", "check_against_measurements": "In HSE06, eleven vertical levels in amorphous oxides were 0.9 eV from measured absorption, photoemission and detrapping energies (root mean square), which misses our bar of 0.6, though an absorption also has the attraction that these leave out. The error in a change was 1.2 eV, against 2.1 for predicting none. HSE06's thermodynamic levels in two silicate glasses failed against redox potentials in melts: under 80% of pairs were in order, and changes were worse than predicting none. A melt compensates each charge and these cells don't, and the errors follow the defect's charge, by about 1 eV for each unit.", "definitions": "A level is the Fermi level at which two relaxed charges are equal in energy, whatever barrier lies between them. A vertical level keeps the atoms of its first charge, and has no attraction between electron and hole. Each method's edges are its own highest filled and lowest empty levels of the same cell with nothing added. They can be tail states, and they and the film's own traps can lie on the miscoordinated atoms that a fast quench leaves. U is the level at which a charge gains an electron less that at which it loses one. It is given only at sites where every carrier is on or beside the defect, and the spin on the Mn changes in both steps with no bond between anions made or broken, so its mean needn't be the difference of the mean levels. A carrier counts as spread if under about half of it lies in a sphere of 15 atoms' volume. So small a cell can't hold a shallow, hydrogen-like state. A state with no unpaired electron is spin-restricted. Each method has its own state of each charge, which is the lowest that it found, except that one with a spread carrier has to be 0.7 eV lower to count, and one with a carrier trapped elsewhere 0.5 eV. Charges that weren't tried can be lower, as the film itself can trap further carriers. A bond is any contact within 0.45 Å of the covalent radii's sum that no third atom bridges at over 80°. Formation energies have the Fermi level at the method's own valence edge, and exchange atoms with δ-Mn and grey Sn. They leave out what the glass itself gained, where undoing the defect shows a gain. If the Mn held all the change, its formal valence would be the charge plus 4. An atom's spin or share is that in its Voronoi cell.", "charges_tried": ["+1", "0", "−1", "−2"], "site": "4 of 6", "place_angstrom": [8.72, 3.0, 3.04], "bonds_of_the_Sn_that_was_there_in_r2scan": "O at 1.93, O at 1.96, O at 2.05, O at 2.05, O at 2.12 Å", "the_host_cells_atoms_by_number_of_bonds_in_r2scan": {"O": {"2": 1, "3": 41, "4": 21}, "Sn": {"5": 6, "6": 15}, "Zn": {"3": 2, "4": 13, "5": 5, "6": 1}}, "structure_before_relaxing_made_from_the_r2scan_host": {"lattice_angstrom": [[10.878, 0.006, -0.156], [0.005, 10.866, -0.196], [-0.155, -0.196, 11.021]], "positions_angstrom": {"O1": [0.79, 6.66, 10.83], "O2": [1.73, 5.79, 3.19], "O3": [7.21, 0.14, 10.57], "O4": [5.81, 7.88, 1.13], "O5": [3.27, 4.72, 0.95], "O6": [8.1, 3.41, 1.06], "O7": [7.41, 4.2, 3.84], "O8": [0.83, 9.95, 6.44], "O9": [6.06, 5.36, 0.5], "O10": [10.7, 8.04, 2.7], "O11": [5.82, 1.5, 4.81], "O12": [10.4, 9.46, -0.04], "O13": [7.5, 3.48, 9.47], "O14": [6.75, 4.44, 6.76], "O15": [9.87, 5.52, 4.72], "O16": [2.96, 7.8, 2.01], "O17": [8.99, 9.56, 7.73], "O18": [9.81, 4.6, 7.81], "O19": [7.84, 8.43, 10.53], "O20": [10.19, 10.76, 4.23], "O21": [3.3, 8.38, 7.54], "O22": [1.54, 9.89, 9.2], "O23": [3.86, 0.44, 8.86], "O24": [8.97, 5.85, 9.97], "O25": [3.76, -0.02, 6.11], "O26": [9.73, 0.83, 9.32], "O27": [2.49, 2.2, 0.4], "O28": [3.95, 6.12, 5.53], "O29": [7.35, 7.23, 4.54], "O30": [10.14, 4.3, 2.32], "O31": [4.91, 6.12, 2.88], "O32": [1.84, 1.92, 5.36], "O33": [6.5, 1.12, 7.86], "O34": [8.63, 6.58, 1.6], "O35": [1.5, 3.01, 2.9], "O36": [5.41, 2.82, 1.73], "O37": [4.01, 3.56, 3.97], "O38": [3.8, 2.98, 6.84], "O39": [7.75, 9.29, 2.17], "O40": [5.23, 10.65, 1.62], "O41": [3.5, 1.09, 3.16], "O42": [1.72, 4.1, 8.83], "O43": [4.67, 3.0, 9.84], "O44": [4.52, 8.79, 3.88], "O45": [7.25, 10.03, 5.17], "O46": [1.22, 1.34, 7.93], "O47": [6.4, 6.35, 9.11], "O48": [6.02, 8.67, 7.16], "O49": [8.35, 6.66, 7.02], "O50": [9.0, 1.54, 6.76], "O51": [5.23, 9.17, 9.79], "O52": [10.28, 2.73, 4.35], "O53": [3.89, 5.8, 8.02], "O54": [3.52, 7.13, 10.26], "O55": [10.76, 1.19, 1.8], "O56": [1.66, 10.2, 3.4], "O57": [9.75, 8.15, 5.33], "O58": [1.45, 4.71, 5.99], "O59": [1.88, 7.72, 5.15], "O60": [2.55, 10.08, 0.68], "O61": [0.76, 6.72, 7.92], "O62": [7.9, 1.26, 2.95], "O63": [10.71, 3.93, 10.73], "Sn64": [6.34, 3.48, 0.01], "Sn65": [9.3, 4.96, 0.64], "Sn66": [7.91, 8.45, 6.25], "Sn67": [0.55, 4.47, 4.11], "Sn68": [7.85, 5.16, 8.32], "Sn69": [3.32, 6.93, 3.86], "Sn70": [8.88, 9.98, 9.74], "Sn71": [2.45, 6.61, 6.84], "Sn72": [6.51, 9.68, 0.46], "Sn73": [4.84, 7.52, 8.68], "Sn74": [3.37, 2.98, 2.11], "Sn75": [4.36, 6.45, 0.9], "Sn76": [10.35, 0.28, 7.44], "Sn77": [3.89, 1.79, 5.08], "Sn78": [1.74, 3.07, 7.1], "Sn79": [3.5, 9.91, 2.43], "Sn80": [0.16, 5.34, 9.41], "Sn81": [0.42, 9.03, 4.6], "Sn82": [2.56, 10.3, 7.49], "Sn83": [0.66, 1.23, 3.84], "Zn84": [7.7, 5.4, 5.32], "Zn85": [4.86, 2.05, 8.22], "Zn86": [1.83, 8.23, 10.15], "Zn87": [8.21, 1.94, 8.58], "Zn88": [8.4, 10.45, 3.55], "Zn89": [10.22, 6.28, 6.47], "Zn90": [2.9, 3.63, 10.24], "Zn91": [9.32, 8.44, 1.23], "Zn92": [9.17, 6.95, 3.56], "Zn93": [4.89, 4.78, 6.7], "Zn94": [0.6, 2.69, 0.96], "Zn95": [7.25, 1.08, 6.02], "Zn96": [5.64, 4.38, 3.31], "Zn97": [5.23, 9.6, 5.56], "Zn98": [7.25, 6.86, -0.06], "Zn99": [0.74, 10.53, 1.01], "Zn100": [2.76, 0.31, 10.47], "Zn101": [5.98, 1.25, 2.86], "Zn102": [1.1, 6.97, 1.72], "Zn103": [6.34, 7.88, 3.04], "Zn104": [5.85, 10.46, 8.57], "Mn105": [8.72, 3.0, 3.04]}}, "gap_in_hse06_ev": 2.5, "gap_in_r2scan_ev": 1.29, "levels": [{"charges": "+1/0", "above_valence_edge_in_hse06_ev": 0.34, "below_conduction_edge_in_hse06_ev": 2.16, "above_valence_edge_in_r2scan_ev": 0.05}, {"charges": "0/−1", "above_valence_edge_in_hse06_ev": 1.77, "below_conduction_edge_in_hse06_ev": 0.72, "above_valence_edge_in_r2scan_ev": 1.46}, {"charges": "−1/−2", "above_valence_edge_in_hse06_ev": 3.33, "below_conduction_edge_in_hse06_ev": -0.84, "above_valence_edge_in_r2scan_ev": 2.63, "notes_on_hse06": ["Here it lies above the conduction edge, so charge −2 is at best metastable."]}], "vertical_levels": [{"from_charge": "+1", "to_charge": "0", "above_valence_edge_in_hse06_ev": 1.45, "below_conduction_edge_in_hse06_ev": 1.05}, {"from_charge": "0", "to_charge": "−1", "above_valence_edge_in_hse06_ev": 2.95, "below_conduction_edge_in_hse06_ev": -0.46, "notes_on_hse06": ["Here it lies within the conduction band."]}, {"from_charge": "−1", "to_charge": "0", "above_valence_edge_in_hse06_ev": 0.68, "below_conduction_edge_in_hse06_ev": 1.82}, {"from_charge": "−2", "to_charge": "−1", "above_valence_edge_in_hse06_ev": 1.62, "below_conduction_edge_in_hse06_ev": 0.88}], "u_by_charge_in_hse06_ev": {"0": 1.44, "−1": 1.56}, "states_in_hse06": [{"charge": "+1", "unpaired_electrons": 2, "carriers": "on or beside the defect", "lowest_of_the_charges_tried_at_fermi_levels": "below 0.34 eV", "formation_energy_in_r2scan_ev": -0.42, "correction_included_in_hse06_ev": 0.03, "bonds_of_the_added_Mn": "O at 1.68, O at 1.68, O at 1.79, O at 1.88, O at 1.97 Å", "atoms_with_most_spin": [{"atom": "Mn105", "spin": 2.06}], "other_minima": [{"uncorrected_energy_over_this_in_hse06_ev": -0.29, "unpaired_electrons": 4, "carriers": "some trapped elsewhere in the film"}], "unpaired_electrons_tried_in_either_method": [0, 2, 4], "starts": {"HSE06": 2, "r²SCAN": 16}, "largest_force_ev_per_angstrom": 0.036, "relaxed_positions_of_atoms_that_moved_over_0.15_angstrom": {"O6": [7.99, 3.4, 1.18], "O7": [7.52, 4.03, 3.79], "O30": [9.95, 4.14, 2.36], "O52": [10.04, 2.74, 4.24], "O62": [8.04, 1.52, 2.99], "Zn94": [0.56, 2.56, 0.85], "Zn99": [0.77, 10.36, 1.16]}}, {"charge": "0", "unpaired_electrons": 3, "carriers": "on or beside the defect", "lowest_of_the_charges_tried_at_fermi_levels": "above 0.34 eV and below 1.77 eV", "formation_energy_in_r2scan_ev": -0.37, "bonds_of_the_added_Mn": "O at 1.76, O at 1.77, O at 1.89, O at 1.90, O at 1.96 Å", "atoms_with_most_spin": [{"atom": "Mn105", "spin": 2.81}], "unpaired_electrons_tried_in_either_method": [1, 3], "starts": {"HSE06": 1, "r²SCAN": 10}, "largest_force_ev_per_angstrom": 0.017, "relaxed_positions_of_atoms_that_moved_over_0.15_angstrom": {"O7": [7.54, 4.06, 3.73], "O52": [10.11, 2.74, 4.21], "O62": [7.95, 1.46, 3.04], "Zn84": [7.83, 5.29, 5.26]}}, {"charge": "−1", "unpaired_electrons": 4, "carriers": "on or beside the defect", "lowest_of_the_charges_tried_at_fermi_levels": "above 1.77 eV", "formation_energy_in_r2scan_ev": 1.09, "correction_included_in_hse06_ev": 0.22, "bonds_of_the_added_Mn": "O at 1.79, O at 1.92, O at 1.93, O at 1.98, O at 2.15 Å", "atoms_with_most_spin": [{"atom": "Mn105", "spin": 3.69}], "unpaired_electrons_tried_in_either_method": [0, 2, 4], "starts": {"HSE06": 1, "r²SCAN": 13}, "largest_force_ev_per_angstrom": 0.018, "relaxed_positions_of_atoms_that_moved_over_0.15_angstrom": {"O62": [7.93, 1.43, 3.2], "Zn84": [7.77, 5.29, 5.22]}}, {"charge": "−2", "unpaired_electrons": 5, "carriers": "on or beside the defect", "formation_energy_in_r2scan_ev": 3.72, "correction_included_in_hse06_ev": 0.63, "bonds_of_the_added_Mn": "O at 1.91, O at 1.94, O at 2.05, O at 2.17 Å", "atoms_with_most_spin": [{"atom": "Mn105", "spin": 4.56}, {"atom": "O62", "spin": 0.1, "from_the_added_atom_angstrom": 1.9, "bonds": "Zn at 1.86, Zn at 1.86, Mn at 1.91 Å"}], "other_minima": [{"uncorrected_energy_over_this_in_hse06_ev": 0.16, "unpaired_electrons": 3, "carriers": "some away from the defect"}], "unpaired_electrons_tried_in_either_method": [1, 3, 5], "starts": {"HSE06": 2, "r²SCAN": 14}, "largest_force_ev_per_angstrom": 0.009, "relaxed_positions_of_atoms_that_moved_over_0.15_angstrom": {"O2": [1.96, 5.74, 3.36], "O7": [7.38, 4.38, 3.81], "O30": [10.55, 5.2, 2.23], "O34": [8.4, 6.61, 1.62], "O52": [10.31, 2.87, 4.2], "Zn92": [9.27, 6.83, 3.54], "Zn94": [0.6, 2.56, 0.83], "Zn99": [0.73, 10.28, 1.27], "Zn102": [1.06, 6.66, 1.83], "Zn103": [6.59, 7.63, 2.87], "Mn105": [8.55, 2.96, 3.17]}}]}